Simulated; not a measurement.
{"formula": "C10H20F2N2O2Si2", "space_group": "P2_1/c", "property": "orbital make-up of the electronic states", "method": {"name": "r²SCAN+rVV10, with Löwdin's projections of the states", "program": "our DFT code", "known_error": "In our tests on 61 crystals, our DFT code and VASP agreed within 0.05 eV on a centre and 1 point on a share nine times in ten, but another choice of orbitals often changes a share by 10 to 60% of itself, and typically moves a centre by 0.1 eV, or by 0.3 for an early metal's d and 0.7 for a metal's p."}, "notes": ["Our DFT code projects the states on free atoms' orbitals, made orthogonal by Löwdin's method, and our own script averages over energy, so counts and shares are approximate.", "A shell's centre is the mean energy of the middle 80% of its filled states, over all its element's atoms, and its marks are the means around their 10% and 90% points. Its count includes its share of the bonds, so a formally empty shell has one too.", "Energies are from the valence-band top, and states are counted down to −12 eV. A shell may have gaps between its marks, so its centre is a mean and needn't be a level. Weight in a distant band can pull a mark far out, and the centre too.", "The shares of the highest filled and the lowest empty state are means over any states that are degenerate with them. Those within 0.3 eV can differ, since a flatter band nearby can outweigh that state.", "The rest of the states lies in shells that aren't named, such as most elements' outer s, or in no orbital, as between the atoms.", "The remaining notes are on the crystal's structure and ground state.", "In a crystal of molecules, the gap in r²SCAN+rVV10 was typically 35 to 45% narrower than by G₀W₀ in our tests."], "caution": "Some of these results are doubtful; see the notes after them.", "values": {"filled_shells": {"N 2p": {"electrons_per_atom": 3.1, "centre_eV": -4.52, "lower_mark_eV": -9.3, "upper_mark_eV": -0.2}, "H 1s": {"electrons_per_atom": 0.7, "centre_eV": -5.0, "lower_mark_eV": -11.3, "upper_mark_eV": -2.0}, "Si 3p": {"electrons_per_atom": 1.5, "centre_eV": -4.16, "lower_mark_eV": -11.3, "upper_mark_eV": -0.9}, "C 2p": {"electrons_per_atom": 3.0, "centre_eV": -3.87, "lower_mark_eV": -7.3, "upper_mark_eV": -1.0}, "O 2p": {"electrons_per_atom": 4.6, "centre_eV": -3.18, "lower_mark_eV": -7.1, "upper_mark_eV": -0.4}, "F 2p": {"electrons_per_atom": 5.7, "centre_eV": -3.51, "lower_mark_eV": -5.8, "upper_mark_eV": -1.6}}, "shares_within_0.3_eV_of_the_valence_band_top_percent": {"N 2p": 35, "O 2p": 26, "C 2p": 19, "H 1s": 13, "Si 3p": 2, "F 2p": 1, "the rest": 3}, "shares_within_0.3_eV_of_the_conduction_band_bottom_percent": {"C 2p": 51, "O 2p": 18, "N 2p": 17, "H 1s": 6, "the rest": 7}, "shares_of_the_highest_filled_state_percent": {"N 2p": 29, "O 2p": 29, "C 2p": 24, "H 1s": 11, "Si 3p": 3, "F 2p": 2, "the rest": 2}, "shares_of_the_lowest_empty_state_percent": {"C 2p": 51, "O 2p": 18, "N 2p": 18, "H 1s": 6, "the rest": 7}}, "structure": {"cell": {"a": 6.97, "b": 9.552, "c": 10.264, "beta": 88.34}, "sites": [["N", "4e", 0.0174, 0.0594, 0.1231], ["H", "4e", 0.0615, 0.2469, 0.2218], ["H", "4e", 0.1294, 0.0879, 0.5469], ["H", "4e", 0.1386, 0.096, 0.3039], ["H", "4e", 0.2167, 0.1731, 0.0116], ["H", "4e", 0.325, 0.4952, -0.0332], ["H", "4e", 0.363, 0.666, 0.7619], ["H", "4e", 0.3064, 0.0168, 0.079], ["H", "4e", 0.3621, 0.1026, 0.6107], ["H", "4e", 0.4681, 0.697, 0.6065], ["H", "4e", 0.5322, 0.6988, 0.2414], ["Si", "4e", 0.2122, 0.631, 0.1577], ["C", "4e", 0.0241, 0.1377, 0.2442], ["C", "4e", 0.1528, 0.5095, 0.4073], ["C", "4e", 0.1813, 0.0636, 0.0338], ["C", "4e", 0.2638, 0.468, 0.0627], ["C", "4e", 0.4135, 0.7484, 0.695], ["O", "4e", 0.2923, 0.5208, 0.3285], ["F", "4e", 0.1203, 0.7264, 0.0365]], "relaxed_in": "r²SCAN+rVV10", "starting_structure": "a measured one from the Crystallography Open Database"}, "ground_state": {"method": "r²SCAN+rVV10", "program": "our DFT code", "energy_above_hull_meV_per_atom": 235, "magnetic_order": "none"}, "notes_on_the_results": {"notes": ["What a shell has below the lowest energy that is counted, as in the 2s bands of N, O and F, is left out, so its count can be short. That limit may run through a band here, so the marks and centres of H 1s and Si 3p may depend on it.", "The remaining notes are on the crystal's structure and ground state.", "The crystal's relaxation moved far from the starting structure.", "Its volume ends 8% smaller and its cell's b ends 8% shorter than in the measured structure from which it began. The calculation leaves out thermal and zero-point expansion."]}, "run_times": {"this_property": ["Our DFT code, r²SCAN+rVV10 single point with density of states (76 atoms, 36 k-points, 288-point k-mesh for the density of states): 82 s on 16 vCPUs (AMD EPYC)."]}}